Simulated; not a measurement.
{"formula": "NiAuBi2", "space_group": "P-3m1", "property": "electric field gradients and quadrupole couplings", "method": {"name": "r²SCAN", "program": "our DFT code", "known_error": "These runs use's own PAW data, which differ from the ground state's."}, "notes": ["Spin–orbit coupling is left out, which can move the gradients at and beside Au and Bi. In our tests it moved some heavy elements' by next to nothing, and Bi's in Bi₂Se₃ by over half."], "caution": "Some of these results are doubtful; see the notes after them.", "structure": {"cell": {"a": 4.36, "c": 5.457}, "sites": [["Ni", "1a", 0, 0, 0], ["Au", "1b", 0, 0, 0.5], ["Bi", "2d", "1/3", "2/3", 0.2098]], "relaxed_in": "r²SCAN", "starting_structure": "a calculated one, made by putting other elements into a structure from the Materials Project or the Crystallography Open Database and relaxing it with the learned potential PET-OMat"}, "values": {"sites": {"Ni": {"Vzz_1e21_V_per_m2": -2.99, "asymmetry": 0.0, "isotope": "61Ni", "quadrupole_coupling_size_MHz": 11.7, "highest_NQR_line_MHz": 5.85}, "Au": {"Vzz_1e21_V_per_m2": -18.5, "asymmetry": 0.0, "isotope": "197Au", "quadrupole_coupling_size_MHz": 245, "highest_NQR_line_MHz": 122}, "Bi": {"Vzz_1e21_V_per_m2": 4.91, "asymmetry": 0.0, "Vzz_axis": "along c", "isotope": "209Bi", "quadrupole_coupling_size_MHz": 50.1, "highest_NQR_line_MHz": 8.36}}}, "ground_state": {"method": "r²SCAN", "program": "our DFT code", "energy_above_hull_meV_per_atom": 0, "magnetic_order": "none"}, "notes_on_the_results": {"notes": ["The gradients are for atoms at rest. Vzz is the tensor's principal value of largest size. A coupling is the size of eQVzz/h, for the isotope's tabulated quadrupole moment Q (Stone, IAEA, INDC(NDS)-0833, 2021, and for Bi arXiv:2503.19488).", "By Löwdin's projections in our DFT code, Bi's p orbital along the axis of Vzz holds 1.08 electrons, and the two across it 1.12 each on average. These counts move charge from anions to cations, so they compare only between sites with like neighbours, and to about 0.03 electron. In our tests an imbalance of under 0.2 electron followed the gradient poorly.", "The gradient at Au is less sure than the known error says. Those of linear gold(I) were 11 to 38% too small, and those of square-planar gold(III) up to 1.9 mm/s off, most of all where the measured one is near zero.", "The gradient at Ni is less sure than the known error says. In our repeats of gradients over 0.3 × 10²¹ V/m² that passed our other checks, our DFT code's and VASP's sizes differed by over a quarter at 17 of 48 sites of Ni, against 4% of the sites of most other elements.", "At Ni and Au, a coarser mesh of k-points may change the gradient by up to a quarter, or by 0.04 × 10²¹ V/m² where it is small."]}, "run_times": {"this_property": ["Our DFT code, r²SCAN single point with electric field gradients (4 atoms, 12,348 k-points): 2.2 min on 4 vCPUs (Intel Xeon).", "Our DFT code, r²SCAN single point with electric field gradients on a coarser k-mesh as a check (4 atoms, 4,500 k-points): 63 s on 4 vCPUs (Intel Xeon).", "Our DFT code, r²SCAN single point (4 atoms, 2,250 k-points): 26 s on 4 vCPUs (AMD EPYC).", "Together these used 15 vCPU-minutes."]}}